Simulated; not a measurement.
{"formula": "Ag3PS4", "space_group": "Pmn2_1", "property": "electric field gradients and quadrupole couplings", "method": {"name": "r²SCAN", "program": "dft", "known_error": "In our tests on 74 crystals, 83 quadrupole couplings of various elements lay typically 10% from the measured ones, and within 25% four times in five, though small ones can be far off."}, "notes": ["The gradients are for atoms at rest. Vzz is the tensor's principal value of largest size. A coupling is the size of eQVzz/h, for the isotope's tabulated quadrupole moment Q (Stone, IAEA, INDC(NDS)-0833, 2021). A site's number counts its element's sites in the structure's order.", "The remaining notes are on the crystal's structure and ground state.", "r²SCAN puts Cu's and Ag's filled d levels too high, so such a compound's gap is typically 0.6 to 1.1 eV too narrow, and can close."], "caution": "Some of these results are doubtful; see the notes after them.", "values": {"sites": {"Ag1": {"Vzz_1e21_V_per_m2": 4.98, "asymmetry": 0.35}, "Ag2": {"Vzz_1e21_V_per_m2": 6.54, "asymmetry": 0.97}, "P": {"Vzz_1e21_V_per_m2": -0.24, "asymmetry": 0.01}, "S1": {"Vzz_1e21_V_per_m2": 18.2, "asymmetry": 0.25, "Vzz_axis": "towards a neighbouring P", "isotope": "33S", "quadrupole_coupling_size_MHz": 30.5, "highest_NQR_line_MHz": 15.4}, "S2": {"Vzz_1e21_V_per_m2": 19.1, "asymmetry": 0.08, "Vzz_axis": "along c (towards a neighbouring P)", "isotope": "33S", "quadrupole_coupling_size_MHz": 32.0, "highest_NQR_line_MHz": 16.0}, "S3": {"Vzz_1e21_V_per_m2": 17.2, "asymmetry": 0.23, "Vzz_axis": "towards a neighbouring P", "isotope": "33S", "quadrupole_coupling_size_MHz": 28.9, "highest_NQR_line_MHz": 14.6}}}, "structure": {"cell": {"a": 7.638, "b": 6.907, "c": 6.51}, "sites": [["Ag", "2a", 0, 0.1479, 0], ["Ag", "4b", 0.2234, 0.2996, 0.4452], ["P", "2a", 0, 0.8054, 0.4688], ["S", "2a", 0, 0.0763, 0.6011], ["S", "2a", 0, 0.8084, 0.1543], ["S", "4b", 0.2202, 0.6568, 0.567]], "relaxed_in": "r²SCAN", "starting_structure": "a measured one from the Crystallography Open Database"}, "ground_state": {"method": "r²SCAN", "program": "dft", "energy_above_hull_meV_per_atom": 0, "magnetic_order": "none"}, "notes_on_the_results": {"notes": ["By Löwdin's projections, S1's p orbital along the axis of Vzz holds 1.21 electrons, and the two across it 1.76 each on average; S2's p orbital along the axis of Vzz holds 1.20 electrons, and the two across it 1.77 each on average; S3's p orbital along the axis of Vzz holds 1.21 electrons, and the two across it 1.75 each on average. These counts move charge from anions to cations, so they compare only between sites with like neighbours, and to about 0.03 electron. They can explain a change of tens of percent in a gradient, but no smaller one.", "Where the asymmetry is near 1, Vzz's sign and axis say little."]}, "run_times": {"this_property": ["r²SCAN single point with electric field gradients (16 atoms, 120 k-points): 39 s on 4 vCPUs (Intel Xeon).", "r²SCAN single point (16 atoms, 120 k-points): 44 s on 4 vCPUs (AMD EPYC).", "Together these used 5.5 vCPU-minutes."]}}